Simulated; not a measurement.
{"formula": "Rb2TlAlSb2", "space_group": "Ibam", "property": "band gap", "method": {"name": "HSE06, without phonons or spin–orbit coupling, but for the values that name the coupling", "program": "dft", "known_error": "In our tests on 27 semiconductors to which it gave under 1 eV, HSE06 missed the measured gap by 0.2 eV on average."}, "notes": ["HSE06's band edges were sought on its k-mesh, at points where the ground state's bands lie at or near their edges, and where its own levels pointed to a narrower gap. So a place that symmetry doesn't fix is usually taken from those bands, and is only rough.", "The change that spin–orbit coupling makes to the gap is from HSE06 made self-consistent with it.", "In our tests on 16 gaps under 4 eV, HSE06 with the coupling was 0.2 eV narrower than measured on average, and it can be 1 eV narrower in an ionic crystal.", "Coordinates of k are in the reciprocal axes of the conventional cell."], "values": {"band_gap_eV": 0.36, "gap_type": "indirect", "valence_top_at": "near k = (0, 0, 0.33)", "conduction_bottom_at": "near k = (0.5, 0.5, 0.43)", "least_direct_gap_eV": 0.87, "least_direct_gap_at": "near k = (0.5, 0.5, 0.33)", "band_gap_with_spin_orbit_eV": 0.29, "least_direct_gap_with_spin_orbit_eV": 0.78}, "structure": {"cell": {"a": 7.584, "b": 16.089, "c": 7.044}, "sites": [["Rb", "8j", 0.2184, 0.168, 0], ["Tl", "4a", 0, 0, 0.25], ["Al", "4b", 0.5, 0, 0.25], ["Sb", "8j", 0.1842, 0.4011, 0]], "relaxed_in": "r²SCAN+rVV10", "starting_structure": "a calculated one from the Alexandria database"}, "ground_state": {"method": "r²SCAN+rVV10", "program": "dft", "energy_above_hull_meV_per_atom": 30, "band_gap_eV": 0.24, "band_gap_with_spin_orbit_eV": 0.18, "magnetic_order": "none"}, "notes_on_the_results": {"notes": ["The coupling changes the ground state's gap by at most a third, and on average narrows its direct gaps by under a third of the least one, so the bands are taken not to be inverted by it."]}, "run_times": {"this_property": ["HSE06 single point with band energies, 9 runs (12 atoms): from 10 s (9 k-points, bands at 8 k-points) to 55 s (32 k-points, bands at 10 k-points) on 16 vCPUs, summing to 4.2 min.", "HSE06+SOC single point with band energies, 3 runs (12 atoms, 3×3×3 k-mesh): from 1.7 min (bands at 15 k-points) to 5.7 min (bands at 14 k-points) on 32 vCPUs, summing to 9.3 min.", "Together these used 6.1 vCPU-hours."]}}